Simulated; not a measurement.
{"formula": "Ba2SiO4", "space_group": "Pnma", "property": "relaxed structure and ground state", "method": {"name": "r²SCAN+D3", "program": "dft", "in_general": "The crystal is relaxed with density functional theory in a plane-wave PAW code, using r²SCAN+D3, with spin. That is r²SCAN, a meta-GGA functional, with the D3(BJ) correction for dispersion forces. DFT starts from a learned potential's guess (PET-MAD or PET-OMat) where that lies near the starting structure, and from the starting structure too where the guess goes far. A few collinear magnetic orders are tried wherever a moment survives, and the relaxation keeps the starting symmetry unless such an order lowers it. All this is at 0 K, for perfectly ordered crystals, without zero-point energy, spin–orbit coupling or a Hubbard U. D3 adds an attraction between pairs of atoms, whose strength goes by their elements and their numbers of neighbours. It is used with Becke–Johnson damping and without its three-body term. D4 has one, but its pair terms differ too, since they depend on charges and have other fitted numbers. In the binding between layers, chains or molecules, that difference outweighed the triples in about half of 38 crystals that we compared. For some elements the pairs' strength can change abruptly with the number of neighbours, which put steps of up to 75 meV per atom in the energies of their measured crystals as we scaled the cells. Such steps turned up with Cr, Mn, Fe, Co, Ni, Ge, Mo, Tc, Ru, Pd, In, Sn, W, Re, Tl and Pb, though seldom with some of them."}, "structure": {"cell": {"a": 7.499, "b": 5.774, "c": 10.201}, "sites": [["Ba", "4c", 0.0097, 0.25, 0.1938], ["Ba", "4c", 0.3397, 0.25, 0.9143], ["Si", "4c", 0.2714, 0.25, 0.5794], ["O", "4c", 0.1942, 0.25, 0.4283], ["O", "4c", 0.4883, 0.25, 0.5852], ["O", "8d", 0.1915, 0.0183, 0.6498]], "relaxed_in": "r²SCAN+D3", "starting_structure": "a calculated one from the Materials Project", "before_relaxation": {"space_group": "Pnma", "cell": {"a": 7.559, "b": 5.828, "c": 10.284}, "sites": [["Ba", "4c", 0.0081, 0.25, 0.1937], ["Ba", "4c", 0.3398, 0.25, 0.9149], ["Si", "4c", 0.2717, 0.25, 0.5801], ["O", "4c", 0.1927, 0.25, 0.4303], ["O", "4c", 0.4873, 0.25, 0.5839], ["O", "8d", 0.1935, 0.0198, 0.6509]]}}, "values": {"volume_Å3_per_atom": 15.78, "density_g_per_cm3": 5.51, "formation_energy_eV_per_atom": -3.317, "band_gap_eV": 5.44, "least_direct_gap_eV": 5.44, "magnetic_order": "none"}, "notes_on_the_results": {"notes": ["Relaxed Ba₂SiO₄: space group Pnma, 28 atoms in the primitive cell, 15.78 Å³ per atom, 5.51 g/cm³", "Neighbours: Ba1 has 9 O at 2.67 to 3.09 Å. Ba2 has 10 O at 2.64 to 3.21 Å [1 more O at 3.54 Å]. Si has 4 O (3 at 1.63 and 1 at 1.65 Å) [SiO₄ tetrahedron, angles 106 to 113°]. O1 has 1 Si at 1.65 Å and 5 Ba at 2.67 to 3.11 Å. O2 has 1 Si at 1.63 Å and 4 Ba (1 at 2.64, 1 at 2.85 and 2 at 3.09 Å). O3 has 1 Si at 1.63 Å and 5 Ba at 2.69 to 3.21 Å. The shortest Ba–Si distance is 3.24 Å and Ba–Ba 3.78 Å.", "Formation energy: −3.317 eV per atom, from bcc Ba (space group Im-3m), Si (space group Fd-3m) and O₂ molecules.", "Magnetism: no moments survive from a start with parallel spins.", "Band gap (r²SCAN+D3): 5.44 eV, direct, at Γ."]}, "run_times": {"this_calculation": ["r²SCAN+D3 single point (28 atoms, 24 k-points, spin-polarised): 78 s on 4 vCPUs (Intel Xeon).", "r²SCAN+D3 single point (28 atoms, 90 k-points): 13 s on 16 vCPUs (Intel Xeon).", "r²SCAN+D3 relaxation (28 atoms, 24 k-points, 7 steps): 23 s on 16 vCPUs (AMD EPYC).", "r²SCAN+D3 single point with band energies (28 atoms, 24 k-points, bands at 57 k-points): 11 s on 16 vCPUs (AMD EPYC).", "r²SCAN+D3 single point with band energies (28 atoms, 24 k-points, bands at 4 k-points): 28 s on 4 vCPUs (Intel Xeon).", "s-dftd3, D3 dispersion energies at several volumes (28 atoms): 1 s on 4 vCPUs (AMD EPYC).", "Together these used 20 vCPU-minutes."]}}